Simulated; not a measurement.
{"formula": "AgRh4Te8", "space_group": "F-43m", "property": "plasma frequency and Fermi velocity", "method": {"name": "r²SCAN+rVV10", "program": "The DFT code and BoltzTraP2 26.3.1", "known_error": "In our tests on 28 metals, its plasma frequencies missed the measured ones by 13% in the median and were mostly too high, most of all in the magnets Fe and FeSn, at 1.7 and 2.6 times the measured."}, "notes": ["BoltzTraP2 interpolated the bands from 165 irreducible k-points. The sums over the Fermi surface are at 300 K, without spin–orbit coupling. The plasma frequency is Drude's, unscreened. All electrons are taken to have one mean free path λ, which isn't calculated. Correlations that make electrons heavier are left out."], "values": {"plasma_frequency_eV": 2.47, "rms_fermi_velocity_1e5_m_per_s": 3.21, "resistivity_times_mean_free_path_1e-16_ohm_m2": 29.3}, "structure": {"cell": {"a": 11.097}, "sites": [["Ag", "4a", 0, 0, 0], ["Rh", "16e", 0.3769, 0.3769, 0.3769], ["Te", "16e", 0.1392, 0.1392, 0.1392], ["Te", "16e", 0.6146, 0.6146, 0.6146]], "relaxed_in": "r²SCAN+rVV10", "starting_structure": "a calculated one from the Alexandria database"}, "ground_state": {"method": "r²SCAN+rVV10", "program": "dft", "energy_above_hull_meV_per_atom": 71, "magnetic_order": "none"}, "notes_on_the_results": {"notes": ["On their own k-mesh, these sums have 0.60 states per eV and atom at the Fermi level."]}, "run_times": {"this_property": ["r²SCAN+rVV10 single point with band energies (13 atoms, 5×5×5 k-mesh, bands at 16 k-points): 47 s on 4 vCPUs (Intel Xeon).", "r²SCAN+rVV10 single point with band energies, 6 runs (13 atoms, 5×5×5 k-mesh): from 11 s (bands at 35 k-points) to 74 s (bands at 320 k-points) on 16 vCPUs (Intel Xeon), summing to 5.0 min.", "BoltzTraP2, band interpolation and Boltzmann transport, 4 runs (13 atoms): from 2 s (5 bands, 72 irreducible k-points) to 4 s (5 bands, 16 irreducible k-points) on 4 vCPUs (AMD EPYC), summing to 12 s.", "Together these used 85 vCPU-minutes."]}}